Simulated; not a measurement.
{"formula": "Nb2OF8", "space_group": "P2/c", "property": "point defect", "of": {"defect": "interstitial O"}, "method": {"name": "r²SCAN+rVV10 supercell at one k-point, searched from several starting structures in PBEsol, corrected for its size, and set against HSE06's band edges", "program": "VASP 6.6.1, with our DFT code for the band edges and the permittivity, and pydefect 0.10.1 for the correction"}, "notes": ["Charges from +2 to −2 were calculated, in a supercell of 88 atoms whose images lie 9.9 Å apart. There, at one mean-value k-point, away from Γ, VASP relaxed 20 defect structures with PBEsol, and then, with r²SCAN+rVV10, the best at each charge that the defect held. A relaxation stops, often at its first step in the second functional, once it is predicted to gain under 4 meV more in the first or 8 meV in the second, and that gain is counted. One that runs out of steps may have up to 50 meV left. The size correction (after Kumagai and Oba) uses a static permittivity of 5.1 to 8.0 by axis.", "Each charge's spin was chosen at a k-point that splits degenerate levels, and in PBEsol unless another came close there, so a higher one may be the true one. Only its likeliest places were calculated, so a lower one may have been missed. Only the nearest neighbours are listed, so longer bonds may be left out.", "The remaining notes are on the crystal's structure and ground state.", "In a wide-gap oxide of Ti, V, Nb, Ta, Mo or W, the gap in r²SCAN+rVV10 is typically 0 to 15% below the measured edge of absorption, by our tests."], "caution": "Some of these results are doubtful; see the notes after them.", "values": {"stable_charges": null, "transition_levels": null, "formation_energy_with_fermi_level_at_valence_band_top_eV": null, "formation_energy_with_fermi_level_in_mid_gap_eV": null}, "structure": {"cell": {"a": 8.514, "b": 4.965, "c": 15.336, "beta": 105.94}, "sites": [["Nb", "4g", 0.036, 0.0937, 0.1538], ["Nb", "4g", 0.422, 0.2376, 0.6197], ["O", "4g", 0.2048, 0.06, 0.6277], ["F", "2e", 0, 0.8149, 0.25], ["F", "2f", 0.5, 0.9249, 0.25], ["F", "4g", 0.0197, 0.4261, 0.0987], ["F", "4g", 0.1374, 0.069, 0.9286], ["F", "4g", 0.1485, 0.2335, 0.2775], ["F", "4g", 0.3273, 0.3804, 0.5074], ["F", "4g", 0.3518, 0.5175, 0.682], ["F", "4g", 0.3656, 0.3508, 0.8595], ["F", "4g", 0.4642, 0.105, 0.081]], "relaxed_in": "r²SCAN+rVV10", "starting_structure": "a calculated one from the Materials Project"}, "ground_state": {"method": "r²SCAN+rVV10", "program": "our DFT code", "energy_above_hull_meV_per_atom": 42, "magnetic_order": "none"}, "notes_on_the_results": {"notes": ["The band edges are HSE06's, by our DFT code, 6.4 eV apart. Aligned by the mean electrostatic potential, HSE06's valence-band top lies 0.87 eV below r²SCAN+rVV10's, and its conduction-band bottom 0.43 eV above r²SCAN+rVV10's, whose gap is 5.08 eV with the supercell's settings. Unless it is said below, a deep level stays put while those edges move, so its depth changes by that edge's shift.", "The defect's levels aren't settled, since at a charge of +2 and −2 a run didn't finish or didn't settle.", "The study goes on without counting those runs of the defect, so none of the numbers below is settled. That leaves no calculated state at a charge of +2 and −2, though one there may be stable. It may lie far lower, so any formation energy below may be far too high, and any charge beyond those that were calculated is a guess. As the Fermi level rises through the gap, the defect's charge goes from +1 to 0. (+1/0) lies 2.78 eV above the valence-band top and 3.60 eV below the conduction-band bottom.", "At a charge of 0, it has 1 O at 1.45 Å. At a charge of +1, with one unpaired electron and 90% of the atoms' spin on two O, it has 1 O at 1.32 Å.", "Formation energy, not settled: 2.33 eV with the Fermi level in mid-gap (−0.45 eV at the valence-band top and 2.33 eV at the conduction-band bottom), under the conditions of growth that favour the defect most, with a chemical potential, counted from the element at 0 K, of −1.10 eV for O, in equilibrium with O₂ gas at 1000 K and 1 bar. Under the conditions that favour it least, it costs 2.79 eV more. Where the energy is below zero, the defect would form until it had moved the Fermi level. These energies put the crystal 42 meV per atom above its competing phases of other formulas, so it is taken as level with them, which narrows the chemical potentials' range or fixes them.", "At a charge of +1 the defect can capture an electron from the conduction-band bottom, which frees 3.60 eV. Its luminescence isn't settled, since its levels aren't, so these numbers are only for information. The atoms then move, by 5.0 amu^½ Å in mass-weighted distance, and give 1.74 eV to phonons, so the emission peaks at 1.86 eV. Of that relaxation, 0.39 eV is the correction for the cell's size, mostly for the ions' polarisation beyond it. The motion and its forces are only those within the cell. By the forces that set off that motion, the phonons' mean energy is 74 meV, and so the Huang–Rhys factor is 24. That makes the band 0.85 eV wide at half its height in the cold, and 0.90 eV at 300 K. The two states' parabolas cross 0.49 eV up, which is the classical barrier to capture without light. Any error in HSE06's gap passes into these energies.", "At a charge of +2 and −2 at least one starting structure didn't settle, or rearranged the whole cell, and is left out.", "The remaining notes are on the crystal's structure and ground state.", "The crystal's relaxation moved far from the starting structure."], "on_the_method": {"known_error": "This sort of defect wasn't checked systematically, but donors' levels deeper than 0.1 eV were 0.4 eV from measured ones on average, and anion vacancies' 0.6 eV; formation energies were 0.5 eV off for Schottky and Frenkel pairs, nearly all in halides, and a like calculation of neutral oxygen vacancies was 0.8 eV off."}}, "run_times": {"this_property": ["Our DFT code, r²SCAN single point (44 atoms, 18 k-points): 27 s on 4 vCPUs (Intel Xeon 6975P-C).", "Our DFT code, r²SCAN single point (44 atoms, 64 k-points): 20 s on 16 vCPUs (AMD EPYC).", "Our DFT code, r²SCAN single point with band energies, 4 runs (44 atoms): from 12 s (18 k-points, bands at 11 k-points) to 29 s (18 k-points, bands at 60 k-points) on 16 vCPUs, summing to 83 s.", "Our DFT code, HSE06 single point with band energies (44 atoms, 8 k-points, bands at 2 k-points): 2.2 min on 16 vCPUs (AMD EPYC).", "Our DFT code, r²SCAN DFPT Γ-point phonons, permittivity and Born charges with their ground state (44 atoms, 18 k-points, further k-points of its own for the field's response): 3.5 min on 16 vCPUs (Intel Xeon).", "pydefect, finite-size charge corrections, 4 runs: 2 to 3 s each on 4 vCPUs (AMD EPYC), summing to 10 s.", "Its runs, timed or not, include those on the perfect crystal, and any on an element, but not those behind its hull of competing phases."]}}